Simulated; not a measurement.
{"formula": "SrPt2GeSi", "space_group": "P4/nmm", "property": "band gap", "method": {"name": "HSE06, without phonons or spin–orbit coupling", "program": "dft", "known_error": "In our tests HSE06 closed several narrow gaps, of up to 0.3 eV, and an optical one of 0.75 eV. A zero can also be false where the real crystal has a lower symmetry."}, "caution": "The crystal's structure or ground state is in some doubt; see the notes after the results.", "values": {"band_gap_eV": 0.0, "band_gap_with_spin_orbit_eV": null}, "structure": {"origin_choice": 2, "cell": {"a": 4.32, "c": 10.191}, "sites": [["Sr", "2c", 0.25, 0.25, 0.2561], ["Pt", "2a", 0.75, 0.25, 0], ["Pt", "2c", 0.25, 0.25, 0.614], ["Ge", "2c", 0.25, 0.25, 0.8683], ["Si", "2b", 0.75, 0.25, 0.5]], "relaxed_in": "r²SCAN", "starting_structure": "a calculated one from the Open Quantum Materials Database"}, "ground_state": {"method": "r²SCAN", "program": "dft", "energy_above_hull_meV_per_atom": 20, "band_gap_eV": 0.0, "band_gap_with_spin_orbit_eV": 0.0, "magnetic_order": "none"}, "notes_on_the_results": {"notes": ["HSE06 with spin–orbit coupling wasn't run, since so plain a metal would have no gap with it either.", "The remaining notes are on the crystal's structure and ground state.", "Another structure of this formula, one from OQMD in space group P4/nmm too but with its atoms arranged differently, lies 9 meV per atom below the crystal."]}, "run_times": {"this_property": ["HSE06 single point with band energies (10 atoms, 147 k-points, bands at 9 k-points): 36 s on 16 vCPUs (AMD EPYC)."]}}